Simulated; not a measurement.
{"formula": "CsAgBr2", "space_group": "Cmcm", "property": "spin–orbit splittings at the band edges", "method": {"name": "r²SCAN with spin–orbit coupling", "program": "dft", "known_error": "In our tests on 11 semiconductors with no atom heavier than tellurium, r²SCAN's split-off energies were typically 5% under the measured ones (in Carrier and Wei, arXiv:cond-mat/0403409), while its gaps are usually too narrow, and its spin splittings have had only one test against measurement (Sakano et al., arXiv:1205.3005)."}, "notes": ["The bands, and so the gap, were made self-consistent with spin–orbit coupling, with no atom moved.", "The crystal has an inversion, which with time reversal keeps every level twofold, so no band's spins are split.", "Coordinates of k are in the reciprocal axes of the conventional cell.", "The remaining notes are on the crystal's structure and ground state.", "r²SCAN+rVV10 puts Cu's and Ag's filled d levels too high, so such a compound's gap is typically 1 to 2 eV too narrow, and can close."], "structure": {"cell": {"a": 4.55, "b": 19.897, "c": 5.836}, "sites": [["Cs", "4c", 0, 0.0842, 0.25], ["Ag", "4c", 0, 0.2999, 0.25], ["Br", "4c", 0, 0.4324, 0.25], ["Br", "4c", 0, 0.7239, 0.25]], "relaxed_in": "r²SCAN+rVV10", "starting_structure": "a measured one from the Crystallography Open Database"}, "values": {"r²SCAN_gap_without_the_coupling_eV": 2.59, "r²SCAN_gap_with_the_coupling_eV": 2.56, "valence_top_at": "near k = (0.44, 0, 0.49)", "conduction_bottom_at": "Γ", "valence_spin_splitting_meV": 0, "valence_spin_splitting_coefficient_α_eV_Å": 0, "conduction_spin_splitting_meV": 0, "conduction_spin_splitting_coefficient_α_eV_Å": 0}, "ground_state": {"method": "r²SCAN+rVV10", "program": "dft", "energy_above_hull_meV_per_atom": 0, "magnetic_order": "none"}, "notes_on_the_results": {"notes": ["Without the coupling, neither edge is a threefold level that lies clear of the other bands, so no split-off energy is given."]}, "run_times": {"this_property": ["r²SCAN single point, 2 runs (8 atoms): 8 s (36 k-points) and 9 s (189 k-points) on 4 vCPUs (AMD EPYC).", "r²SCAN single point with band energies, 2 runs (8 atoms, 36 k-points): 9 s (bands at 11 k-points) and 15 s (bands at 73 k-points) on 4 vCPUs (AMD EPYC).", "r²SCAN+SOC single point with band energies (8 atoms, 36 k-points, with a search for the band edges over many further k-points): 9 s on 16 vCPUs (AMD EPYC).", "Together these used 5.1 vCPU-minutes."]}}